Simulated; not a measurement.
{"material": "amorphous Hf₉₄Ti₆ oxide", "nominal_atomic_percent": {"Hf": 31.33, "O": 66.67, "Ti": 2.0}, "how_its_cells_were_made": "The learned potential PET-MAD-S 1.6 cooled 6 melts of about 99 atoms (starting temperature 4300 to 4500 K) at 95 to 280 K/ps, with its pressure corrected to DFT's, to 45% of their starting temperature, and then to 300 K in a few ps. VASP, in r²SCAN+rVV10 without spin, then relaxed each glass's atoms and volume at 0 K. Springs kept the hot anions from pairing. So fast a quench leaves more disorder than a real glass has, and the composition may really crystallise or unmix.", "cell": "Number 2 of 6. One cell's values scatter about the glass's.", "atoms_in_the_cell": {"Hf": 31, "O": 66, "Ti": 2}, "structure": {"method": "A learned potential's quench, last relaxed in r²SCAN+rVV10 by our DFT code.", "cubic_cell_side_angstrom": 10.712, "positions_angstrom": {"Hf": [[9.61, 0.06, 7.67], [10.04, 4.58, 9.22], [2.74, 0.44, 2.86], [4.36, 3.14, 2.58], [4.47, 7.97, 1.63], [1.34, 3.57, 3.43], [6.17, 10.59, 1.65], [2.0, 9.47, 6.39], [4.04, 6.16, 7.72], [8.31, 2.11, 10.49], [5.4, 3.3, 9.88], [2.66, 5.15, 10.55], [0.96, 5.6, 6.04], [0.99, 1.96, 0.21], [10.12, 5.95, 1.29], [7.03, 4.97, 1.4], [5.98, 9.03, 7.65], [1.6, 2.52, 7.77], [3.44, 10.68, 9.71], [7.7, 5.46, 6.24], [7.22, 10.63, 5.06], [4.87, 5.2, 4.71], [8.7, 9.32, 10.61], [9.39, 8.11, 6.33], [3.95, 1.67, 5.79], [0.78, 9.29, 1.7], [0.87, 7.85, 9.01], [7.35, 7.68, 3.18], [9.56, 0.79, 2.99], [2.16, 6.75, 3.26], [7.36, 6.77, 9.24]], "O": [[4.8, 3.23, 4.76], [2.01, 8.02, 4.82], [4.69, 10.36, 8.22], [3.14, 4.7, 3.36], [4.65, 1.09, 2.4], [4.1, 4.69, 9.09], [0.2, 8.86, 10.59], [9.59, 9.85, 1.79], [2.11, 9.32, 8.46], [4.14, 4.07, 0.8], [0.64, 4.53, 7.73], [8.47, 3.67, 5.8], [7.1, 2.65, 9.03], [9.35, 0.32, 9.59], [4.21, 7.03, 3.75], [5.98, 9.01, 5.55], [5.51, 9.09, 3.13], [2.0, 0.08, 0.82], [9.73, 8.72, 8.36], [3.93, 8.18, 6.6], [2.18, 0.77, 6.61], [5.64, 5.27, 6.65], [2.99, 6.67, 1.24], [8.94, 4.43, 0.43], [7.34, 8.89, 1.5], [0.46, 7.4, 2.26], [1.7, 3.54, 9.84], [10.38, 1.85, 7.15], [8.76, 7.14, 10.65], [6.65, 2.96, 0.9], [5.86, 4.42, 2.96], [10.21, 2.68, 3.61], [0.41, 6.04, 10.15], [0.01, 9.76, 6.25], [5.43, 7.3, 8.6], [8.46, 5.29, 8.26], [0.76, 0.05, 3.25], [7.87, 10.11, 6.98], [3.45, 10.3, 4.78], [6.02, 6.73, 1.73], [9.57, 6.22, 5.73], [5.81, 0.97, 5.78], [0.71, 7.38, 7.03], [7.18, 8.85, 9.35], [3.46, 2.86, 7.28], [4.35, 1.63, 10.13], [4.61, 9.58, 0.43], [9.92, 1.74, 1.23], [2.77, 8.96, 2.49], [1.7, 1.09, 9.22], [7.4, 0.38, 0.25], [7.47, 0.54, 3.1], [7.63, 7.39, 7.14], [0.91, 3.46, 5.55], [6.74, 6.27, 4.6], [9.06, 0.92, 5.08], [3.02, 5.6, 6.0], [10.11, 2.68, 9.59], [8.45, 8.75, 4.54], [6.44, 5.27, 10.22], [0.92, 4.65, 1.6], [0.79, 5.5, 4.05], [2.75, 2.07, 4.11], [8.48, 6.12, 2.49], [2.17, 2.36, 1.86], [2.59, 6.67, 9.09]], "Ti": [[9.84, 2.61, 5.5], [4.31, 8.64, 4.79]]}}, "density": {"method": "The volume that VASP's r²SCAN+rVV10 gave after the learned potential's quench.", "known_error": "It was 4% from the measured density (root mean square) in 45 oxide glasses and dense films.", "g_per_cm3": 9.03}, "thermal_conductivity": {"method": "Calculated by the harmonic theory of Allen and Feldman, in r²SCAN+rVV10 without spin, by our plane-wave PAW DFT code. That relaxed the cell's atoms again at its volume, to 0.003 eV/Å, and found its force constants by perturbation theory, at 500 eV and Γ. They were interpolated to 4×4×4 wavevectors, with the long-ranged forces of the Born charges. A mode's diffusivity sums its couplings to the others by the heat flux, and we gave that sum's delta function a Gaussian's standard deviation of 1.1 meV, which is four spacings of the lower half of the modes. The modes have Bose–Einstein statistics, and the structure is frozen at every temperature. Anharmonicity, the long free paths of sound waves, any electrons' heat and a film's interfaces are left out.", "known_error": "It usually reads low, and it failed its check on films. For about 55 bulk oxide glasses at room temperature, it gave a median 0.8 of the measured value, and 0.65 to 1.1 for eight in ten. About a quarter of those were measured as diffusivities, which we multiplied by our own heat capacities. For 19 oxide and nitride films the median was 0.8 too, but that range was 0.5 to 1.6, and it predicted the changes between one laboratory's films no better than assuming none. In–Zn and In–Ga–Zn oxides read 0.45 to 0.75, and no oxide of Hf or Zr could be checked. Other temperatures are nearly unchecked, and the cold values can be much lower still, as Si₃N₄'s was at 100 K.", "at_300_k_w_per_m_k": 0.825, "along_x_y_and_z_at_300_k_w_per_m_k": [0.806, 0.852, 0.816], "by_temperature_w_per_m_k": {"100 K": 0.402, "150 K": 0.554, "200 K": 0.672, "250 K": 0.76, "300 K": 0.825, "400 K": 0.906, "500 K": 0.952, "600 K": 0.98}}, "dielectric_response": {"method": "Perturbation theory in r²SCAN+rVV10 by our DFT code, on a shifted 2×2×2 mesh, with the ions' part from the harmonic modes at Γ. One soft mode can dominate that part in a cell.", "known_error": "These weren't themselves checked against measurements. In 356 oxide cells both constants were a median 2% above those of a method in VASP, whose static constant erred by about 25% against measured oxides. That one was 1.6 to 1.8 times too high for five of nine films with much La or Zr, and only 0.4 to 0.6 of the four highest measured constants, those of Nb₂O₅, SrTa₂O₆, LaLuO₃ and a bismuth borate.", "electronic_dielectric_constant": 4.4, "static_dielectric_constant": 21.9, "mean_born_charges_e": {"Hf": 5.04, "O": -2.51, "Ti": 4.57}}, "notes_on_the_results": {"remarks": ["2 of the 6 melts showed Bragg peaks at first, and ended amorphous only when cooled again, faster."]}, "run_times": ["r²SCAN+rVV10 relaxation, perturbation theory with a field and Allen–Feldman sums in our DFT code (99 atoms): 864 s on 16 vCPUs (AMD EPYC)."]}